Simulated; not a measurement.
{"formula": "Ca3SbAs", "space_group": "Pmmn", "property": "large polarons", "method": {"name": "r²SCAN+rVV10, by Fröhlich's model and Feynman's solution of it, from the band masses, the Born charges and the vibrations at Γ, with the response to a field in r²SCAN", "program": "dft", "known_error": "In our tests on six simple semiconductors and halides, the electrons' coupling lay within 20% of the value that follows from measurements in five (listed by Devreese, arXiv:cond-mat/0004497) and was half of it in CuCl (whose measured phonon we took from memory), and holes, edges of d or f bands and compounds of Pb, Bi or Po weren't tested."}, "notes": ["The values leave out spin–orbit coupling.", "The remaining notes are on the crystal's structure and ground state.", "Without spin–orbit coupling, a narrow gap in r²SCAN+rVV10 of a compound of Sb, Te, Hg or Tl can be too wide as well as too narrow."], "caution": "Some of these results are doubtful; see the notes after them.", "values": {"electron_frohlich_coupling": null, "electron_polaron_binding_meV": null, "electron_polaron_mass_m_e": null, "hole_frohlich_coupling": null, "hole_polaron_binding_meV": null, "hole_polaron_mass_m_e": null, "mean_longitudinal_polar_phonon_meV": null}, "structure": {"origin_choice": 2, "cell": {"a": 4.525, "b": 7.194, "c": 9.097}, "sites": [["Ca", "2a", 0.25, 0.25, 0.0707], ["Ca", "4e", 0.25, 0.0124, 0.6632], ["Sb", "2b", 0.25, 0.75, 0.1505], ["As", "2a", 0.25, 0.25, 0.3941]], "relaxed_in": "r²SCAN+rVV10", "starting_structure": "a calculated one from the Alexandria database"}, "ground_state": {"method": "r²SCAN+rVV10", "program": "dft", "energy_above_hull_meV_per_atom": 6, "magnetic_order": "none"}, "notes_on_the_results": {"notes": ["A vibration at Γ is too near zero to tell whether the crystal would distort. It lies at 16i cm⁻¹, and its kinetic energy is 79% Ca and 21% Sb. The model can't be solved with that vibration. ε∞, which doesn't depend on the vibrations, is 8.39."]}, "run_times": {"this_property": ["r²SCAN+rVV10 finite-difference Γ-point phonons with their ground state, 2 runs (10 atoms): 69 s (90 k-points) and 4.9 min (320 k-points) on 16 vCPUs (Intel Xeon).", "r²SCAN DFPT permittivity and Born charges with their ground state (10 atoms, 90 k-points, further k-points of its own for the field's response): 42 s on 16 vCPUs (AMD EPYC).", "r²SCAN+rVV10 single point with band energies (10 atoms, 36 k-points, bands at 56 k-points): 5 s on 16 vCPUs (AMD EPYC).", "r²SCAN+rVV10 single point with band energies, 4 runs (10 atoms, 36 k-points): from 6 s (bands at 6 k-points) to 13 s (bands at 10 k-points) on 4 vCPUs (AMD EPYC), summing to 34 s.", "Together these used 1.9 vCPU-hours."]}}